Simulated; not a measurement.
{"formula": "CoPdF6", "space_group": "R-3", "property": "effective masses", "method": {"name": "r²SCAN+U without spin–orbit coupling or phonons, as the bare bands' conductivity masses, averaged over each edge's carriers at 300 K", "program": "The DFT code and BoltzTraP2 26.3.1"}, "notes": ["A carrier's mass is the harmonic mean over directions.", "The distance to the next band is the least at one k-point, among the states within 0.1 eV of the edge.", "A density-of-states mass is that of one band with both spins which would hold as many carriers.", "The moments are held in their order, which a real crystal may have lost at 300 K. Another order, even of nearly the same energy, can halve or double a heavy mass.", "These masses can depend strongly on the U, and with the same U two codes differed by a quarter in one of our tests. Real carriers in such a crystal may hop as small polarons, which are left out.", "Coordinates of k are in the reciprocal axes of the conventional cell.", "The remaining notes are on the crystal's structure and ground state.", "In our tests on five chlorides and bromides, the gap in r²SCAN with a U was up to 1.5 eV too narrow. We have tested no fluoride, whose gap may be several eV too narrow.", "r²SCAN+U can choose the wrong magnetic order, or give one to a crystal that really has none."], "caution": "Some of these results are doubtful; see the notes after them.", "values": {"electron_mass_mₑ": 3.9, "electron_masses_by_direction_mₑ": {"in the ab plane": 5.3, "along c": 2.5}, "electron_density_of_states_mass_mₑ": 8.9, "effective_density_of_conduction_states_at_300_K_per_cm3": 6.7e+20, "conduction_bottom_at": "near k = (0.4, −0.35, 0.89)", "distance_to_the_next_conduction_band_of_its_spin_eV": 0.17, "distance_to_the_conduction_bottom_of_the_other_spin_eV": 0.03, "hole_mass_mₑ": 6.3, "hole_masses_by_direction_mₑ": {"in the ab plane": 9.5, "along c": 3.8}, "hole_density_of_states_mass_mₑ": 16, "effective_density_of_valence_states_at_300_K_per_cm3": 1.6e+21, "valence_top_at": "near k = (0.23, 0.02, 0.94)", "distance_to_the_next_valence_band_of_its_spin_eV": 0.0, "distance_to_the_valence_top_of_the_other_spin_eV": 0.62}, "structure": {"cell": {"a": 4.966, "c": 13.575}, "sites": [["Co", "3a", 0, 0, 0], ["Pd", "3b", 0, 0, 0.5], ["F", "18f", 0.0077, 0.3573, 0.2486]], "relaxed_in": "r²SCAN+U (U = 2.3 eV on Co)", "starting_structure": "a calculated one from the Alexandria database"}, "ground_state": {"method": "r²SCAN+U", "program": "dft", "energy_above_hull_meV_per_atom": 0, "magnetic_order": "ferromagnetic"}, "notes_on_the_results": {"notes": ["HSE06 puts the conduction bottom at zone-boundary point k = (0, 0.5, 1), so the electrons' masses may differ from these."], "on_the_method": {"known_error": "We have no test on magnets or on bands as narrow as its electrons' and holes', whose masses depend strongly on the functional and the U, and whose real carriers often hop as small polarons."}}, "run_times": {"this_property": ["r²SCAN+U single point with band energies, 5 runs (8 atoms, 8×8×8 k-mesh, spin-polarised): from 9 s (bands at 114 k-points) to 14 s (bands at 320 k-points) on 16 vCPUs (AMD EPYC), summing to 63 s.", "r²SCAN+U single point with band energies (8 atoms, 8×8×8 k-mesh, bands at 2 k-points, spin-polarised): 16 s on 4 vCPUs (AMD EPYC).", "BoltzTraP2, band interpolation and Boltzmann transport (8 atoms, 6 bands, 644 irreducible k-points): 14 s on 4 vCPUs (AMD EPYC).", "Together these used 19 vCPU-minutes."]}}